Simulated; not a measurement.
{"formula": "C8H12O5", "space_group": "P-1", "property": "spin–orbit splittings at the band edges", "method": {"name": "r²SCAN with spin–orbit coupling", "program": "dft", "known_error": "In our tests on 11 semiconductors with no atom heavier than tellurium, r²SCAN's split-off energies were typically 5% under the measured ones (in Carrier and Wei, arXiv:cond-mat/0403409), while its gaps are usually too narrow, and its spin splittings have had only one test against measurement (Sakano et al., arXiv:1205.3005)."}, "notes": ["The bands, and so the gap, were made self-consistent with spin–orbit coupling, with no atom moved.", "The crystal has an inversion, which with time reversal keeps every level twofold, so no band's spins are split.", "Coordinates of k are in the reciprocal axes of the conventional cell.", "The remaining notes are on the crystal's structure and ground state.", "In a crystal of molecules, the gap in r²SCAN+rVV10 was typically 35 to 45% narrower than by G₀W₀ in our tests."], "structure": {"cell": {"a": 5.763, "b": 5.849, "c": 14.39, "alpha": 91.41, "beta": 98.76, "gamma": 118.45}, "sites": [["C", "2i", 0.0158, 0.0394, 0.1603], ["C", "2i", 0.0904, 0.8555, 0.1616], ["C", "2i", 0.1522, 0.2813, 0.229], ["C", "2i", 0.2047, 0.9791, 0.9126], ["C", "2i", 0.2056, 0.437, 0.6257], ["C", "2i", 0.3395, 0.1078, 0.5741], ["C", "2i", 0.4033, 0.4902, 0.1985], ["C", "2i", 0.4154, 0.3485, 0.6393], ["H", "2i", 0.0147, 0.3171, 0.8896], ["H", "2i", 0.0145, 0.3569, 0.2364], ["H", "2i", 0.0188, 0.2843, 0.6424], ["H", "2i", 0.1704, 0.4711, 0.552], ["H", "2i", 0.1518, 0.9492, 0.588], ["H", "2i", 0.2541, 0.8722, 0.2149], ["H", "2i", 0.2701, 0.6182, 0.6699], ["H", "2i", 0.312, 0.1461, 0.5007], ["H", "2i", 0.351, 0.5544, 0.1318], ["H", "2i", 0.4763, 0.1862, 0.018], ["H", "2i", 0.4654, 0.592, 0.812], ["H", "2i", 0.496, 0.0521, 0.588], ["O", "2i", 0.233, 0.2182, 0.3195], ["O", "2i", 0.2697, 0.8058, 0.9147], ["O", "2i", 0.3242, 0.1897, 0.9741], ["O", "2i", 0.3355, 0.4585, 0.3829], ["O", "2i", 0.4641, 0.2869, 0.7332]], "relaxed_in": "r²SCAN+rVV10", "starting_structure": "a measured one from the Crystallography Open Database"}, "values": {"r²SCAN_gap_without_the_coupling_eV": 3.25, "r²SCAN_gap_with_the_coupling_eV": 3.25, "valence_top_at": "zone-boundary point k = (0.5, 0, 0)", "conduction_bottom_at": "near k = (0.42, −0.17, 0.12)", "valence_spin_splitting_meV": 0, "valence_spin_splitting_coefficient_α_eV_Å": 0, "conduction_spin_splitting_meV": 0, "conduction_spin_splitting_coefficient_α_eV_Å": 0}, "ground_state": {"method": "r²SCAN+rVV10", "program": "dft", "energy_above_hull_meV_per_atom": 312, "magnetic_order": "none"}, "notes_on_the_results": {"notes": ["Without the coupling, neither edge is a threefold level that lies clear of the other bands, so no split-off energy is given.", "The remaining notes are on the crystal's structure and ground state.", "Its volume ends 6% smaller than in the measured structure from which it began. The calculation leaves out thermal and zero-point expansion."]}, "run_times": {"this_property": ["r²SCAN single point, 2 runs (50 atoms): 6 s (24 k-points) and 18 s (112 k-points) on 16 vCPUs (AMD EPYC).", "r²SCAN single point with band energies, 2 runs (50 atoms, 24 k-points): 11 s (bands at 61 k-points) and 20 s (bands at 103 k-points) on 16 vCPUs (AMD EPYC).", "r²SCAN+SOC single point with band energies (50 atoms, 24 k-points, with a search for the band edges over many further k-points): 23 s on 16 vCPUs (AMD EPYC).", "Together these used 21 vCPU-minutes."]}}